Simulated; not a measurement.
{"series": "N adatoms on faces of Nb", "what_changes": "the face", "about": "These values are gathered from the members' own records, and the series may have further members that aren't given here. A pair of members is compared in the methods that have both. The methods disagree on it if two put it in opposite orders, each by more than any stated margin, and it's otherwise too close to tell if one is within that margin. Signs are counted likewise. A percentage is null where the mean size is within the margin. Agreement between methods doesn't show that they're right.", "quantities": [{"quantity": "barrier for hopping, in the easiest direction, in eV", "methods_and_checks": ["Plane-wave PAW in the DFT code. Sites and paths were searched on a learned potential that was corrected to each member's first method, and were converged in every semilocal one, while any hybrid's values are single points. A barrier for hopping is the highest saddle on the lowest route that was found from the adatom's lowest site to a copy of it, less that site's energy. On flat faces, mostly of metals, r²SCAN+rVV10's barriers have a median error of 26% against 87 measurements, which misses our mark of 20%."], "members": [{"member": "Nb(100)", "note": "Its own record lists a doubt.", "r²SCAN+rVV10": 1.703, "PBEsol": 1.794, "RPBE": 1.577}, {"member": "Nb(110)", "r²SCAN+rVV10": 1.281, "PBEsol": 1.292, "RPBE": 1.04}], "agreement": {"margin": 0.02, "all methods": {"on_each_member's_sign": {"agree": 2, "disagree": 0}, "on_each_pair's_order": {"agree": 1, "disagree": 0}}, "PBEsol against r²SCAN+rVV10": {"on_each_member's_sign": {"agree": 2, "disagree": 0}, "on_each_pair's_order": {"agree": 1, "disagree": 0}, "mean_difference": 0.051, "mean_absolute_difference_as_percent_of_the_mean_size": 3.4, "mean_absolute_difference_in_changes_between_members_as_percent_of_their_mean_size": 19.0}, "RPBE against r²SCAN+rVV10": {"on_each_member's_sign": {"agree": 2, "disagree": 0}, "on_each_pair's_order": {"agree": 1, "disagree": 0}, "mean_difference": -0.183, "mean_absolute_difference_as_percent_of_the_mean_size": 12.3, "mean_absolute_difference_in_changes_between_members_as_percent_of_their_mean_size": 27.3}}}, {"quantity": "adsorption energy, in eV", "methods_and_checks": ["Plane-wave PAW in the DFT code. Sites and paths were searched on a learned potential that was corrected to each member's first method, and were converged in every semilocal one, while any hybrid's values are single points. An adsorption energy is from the clean slab and the free atom, and is negative where the atom binds. Against 26 measured adsorption energies of metal atoms, nearly all on metals, r²SCAN+rVV10's median error is 26% (0.53 eV; always guessing the measured median gives 15%), and it binds too strongly in 21. That misses our mark of 10%."], "members": [{"member": "Nb(100)", "note": "Its own record lists a doubt.", "r²SCAN+rVV10": -8.414, "PBEsol": -9.023, "RPBE": -7.934}, {"member": "Nb(110)", "r²SCAN+rVV10": -7.718, "PBEsol": -8.16, "RPBE": -7.257}], "agreement": {"margin": 0.02, "all methods": {"on_each_member's_sign": {"agree": 2, "disagree": 0}, "on_each_pair's_order": {"agree": 1, "disagree": 0}}, "PBEsol against r²SCAN+rVV10": {"on_each_member's_sign": {"agree": 2, "disagree": 0}, "on_each_pair's_order": {"agree": 1, "disagree": 0}, "mean_difference": -0.526, "mean_absolute_difference_as_percent_of_the_mean_size": 6.5, "mean_absolute_difference_in_changes_between_members_as_percent_of_their_mean_size": 24.0}, "RPBE against r²SCAN+rVV10": {"on_each_member's_sign": {"agree": 2, "disagree": 0}, "on_each_pair's_order": {"agree": 1, "disagree": 0}, "mean_difference": 0.47, "mean_absolute_difference_as_percent_of_the_mean_size": 5.8, "mean_absolute_difference_in_changes_between_members_as_percent_of_their_mean_size": 2.7}}}]}